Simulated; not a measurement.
{"formula": "GaRuSbO6", "space_group": "P4_2nm", "property": "magnetic ordering temperature, exchange couplings and magnons", "method": {"name": "r²SCAN fit to collinear orders' energies, with a classical Monte Carlo", "program": "The DFT code and UppASD 6.0.2", "known_error": "On insulators in our tests, it came within a quarter of the measured ordering temperature for 8 of 17, and was mostly too high."}, "notes": ["These values belong to the calculated collinear order, which may well not be the real one, and another order would have others.", "The couplings are from the energies of collinear orders, with the relaxed crystal held. 14 runs were made, in cells of up to 36 atoms. The k-meshes have 50 to 100 points.", "The model leaves out anisotropy, which can hold a collinear order against a small gain.", "The Curie–Weiss temperature is much rougher than an ordering temperature, and can have the wrong sign where couplings compete.", "A coupling's neighbours are the number of such pairs that an atom of its first site has, on average.", "With the same couplings, quantum spins S would have mean-field and Curie–Weiss temperatures (S + 1)/S times as large as these classical ones.", "The values leave out spin–orbit coupling.", "The remaining notes are on the crystal's structure and ground state.", "The magnetic orders were compared without spin–orbit coupling, which is strong on Ru, and can change which is lowest.", "r²SCAN can choose the wrong magnetic order, or give one to a crystal that really has none."], "caution": "Some of these results are doubtful; see the notes after them.", "values": {"neel_temperature_K": null, "mean_field_temperature_K": null, "curie_weiss_temperature_K": -72, "model_keeps_the_order": false, "magnon_bandwidth_meV": null, "mean_spins_with_what_they_induce_μB": {"Ru": 2.0}, "chief_couplings": [{"pair": "Ru–Ru", "distance_Å": 4.57, "neighbours": 4, "spins": "opposed", "J_meV": -2.02}, {"pair": "Ru–Ru", "distance_Å": 5.65, "neighbours": 4, "spins": "opposed", "J_meV": -0.99}, {"pair": "Ru–Ru", "distance_Å": 5.65, "neighbours": 4, "spins": "parallel", "J_meV": -0.67}, {"pair": "Ru–Ru", "distance_Å": 6.46, "neighbours": 2, "spins": "parallel", "J_meV": -1.94}, {"pair": "Ru–Ru", "distance_Å": 9.26, "neighbours": 2, "spins": "opposed", "J_meV": -0.05}]}, "structure": {"cell": {"a": 4.57, "c": 9.261}, "sites": [["Ga", "2a", 0, 0, 0], ["Ru", "2a", 0, 0, 0.3334], ["Sb", "2a", 0, 0, 0.6668], ["O", "4c", 0.1922, 0.1922, 0.1643], ["O", "4c", 0.1949, 0.1949, 0.4994], ["O", "4c", 0.1956, 0.1956, 0.8336]], "relaxed_in": "r²SCAN", "starting_structure": "a calculated one from the Alexandria database"}, "ground_state": {"method": "r²SCAN", "program": "dft", "energy_above_hull_meV_per_atom": 8, "magnetic_order": "antiferromagnetic"}, "notes_on_the_results": {"notes": ["They are fitted to E = −Σ J e·e over pairs of unit vectors, so a positive J favours parallel spins. There are 5 couplings, out to 9.3 Å, which take in those of longer bonds. The fit has no separate term for 4 bonds within that reach. The fit misses the energies by 0.03 meV per spin, where those energies span 12 meV per spin.", "All of one atom's couplings add up to: Ru +5.57 meV. In such a sum each counts as positive where it favours this order. In the model, parallel spins lie 12 meV per spin above this order, with the structure held.", "Cooled in UppASD, the model ends in a spiral or canted state, 0.32 meV per spin below this order. That gain is 10.3% of the cooled state's energy. In that state the Ru–Ru pairs at 4.57 Å that are opposed in this order have a mean cosine of −0.41, and the Ru–Ru pairs at 6.46 Å that are parallel in this order have a mean cosine of −0.57.", "In a classical Monte Carlo (UppASD) the cooled state orders at 6.4 K, against 24 K in mean field. Since that state isn't the collinear order that was calculated, neither of its temperatures is given as a value. Its layers or chains are hardly coupled, or their couplings cancel, and a lone layer or chain of such spins never quite orders. So the Monte Carlo's figure is only an estimate: the temperature at which the order spreads across the finite sample that was simulated, or across one of its layers. Whether and where the real crystal orders would depend on its anisotropy and on quantum fluctuations, which are left out.", "The remaining notes are on the crystal's structure and ground state.", "Without a U, the gap in r²SCAN of a compound with moments on an open d shell can be several times too narrow."]}, "run_times": {"this_property": ["r²SCAN single point, 12 runs (36 atoms, spin-polarised): from 19 s (75 k-points) to 2.1 min (50 k-points) on 16 vCPUs, summing to 8.2 min.", "r²SCAN single point, 2 runs (18 atoms, 100 k-points, spin-polarised): 23 to 44 s each on 4 vCPUs (AMD EPYC).", "UppASD, classical Heisenberg Monte Carlo temperature scan with the model's ground state (4 spins and 32 couplings per cell, supercells of some thousands of spins): 65 s on 16 vCPUs (AMD EPYC).", "Together these used 2.5 vCPU-hours."]}}